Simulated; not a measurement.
{"film": "amorphous In–Ga–Zn oxide (In:Ga:Zn = 3:1:1)", "defect": "an oxygen vacancy", "method": "Plane-wave PAW DFT in VASP 6.6.1, with the potentials In_d, Ga_d_GW, Zn, O and H, at 450 eV, in a periodic amorphous cell of about 72 metal atoms, made self-consistent at the one k-point (¼, ¼, ¼). Each run begins with a rough one in PBEsol, which in a charged cell gives a BRMIX warning, as it starts from neutral atoms. Every run is a single point at a structure that r²SCAN relaxed in our DFT code, in a cell that a learned potential had quenched. A defect's structure is a minimum from a search about one site. It needn't be the lowest there, nor its charge the stable one. The cell has one defect for about 100 O, and a uniform background cancels any charge. Its O are matched to the perfect film's by the least movement, which also names any vacant site, and a distance from the defect is from the nearest of that site and its H. r²SCAN and LAK are meta-GGAs, and HSE06 is a screened hybrid. A shift is a core electron's binding energy, as XPS sees it, less its element's mean in the perfect cell. An initial-state shift has no hole, and is that of the depth of r²SCAN's 1s level, for the metals too. A shift with the hole comes from the cost in total energy of taking an electron from one atom's O 1s, In 3d, Ga 2p or Zn 2p shell and out of the cell, while the valence electrons relax, without spin, and the atoms and the other core electrons are held. That cost less the 1s level's depth is set against its mean over eight O, or two atoms of that metal, drawn at random from the perfect cell, and the difference is added to the initial-state shift. A defect's cell is aligned with the perfect one on the levels of the half of the atoms that lie furthest from the defect. The atoms described are any hydroxyl's O, the nearest metal to any H on metal and, where electrons are trapped, the nearby metal or pair of metals whose spheres gain most s electrons in r²SCAN. Beside an H, those must also match the metals that hold the electrons in our DFT code. If that leaves no O or no metal, the most changed one is added, which is that within 4 Å whose 1s level the defect moves most, up or down. In, Ga and Zn count as bonded to O within 2.65, 2.35 and 2.5 Å, and to H within 2.45, 2.2 and 2.25, and H to O within 1.3.", "film's_making": "The film is modelled by 8 cubic, periodic and stoichiometric cells of 168 atoms, with no surface and no hydrogen of their own. A learned potential cooled each from a melt, at 10 K/ps from 1,900 to 700 K, at no pressure. r²SCAN relaxed the cells to zero pressure, though a cube keeps a shear stress of about 1 GPa, and aged them: it put a vacancy (neutral, and +2) or a proton at each O, or a hydride beside each metal atom, relaxed, undid that and relaxed again, and kept any form that was over 0.04 eV lower with no O–O or metal–metal bond. A wider search can still find lower ones. A sputtered or ALD film isn't made so, and its structure may differ.", "known_errors": "An initial-state shift can have the wrong sign beside a defect: in our first 450 or so defects, r²SCAN's hole added 0.4 to 1.0 eV at a hydroxyl, and took 0.3 to 1.0 eV from a metal with trapped electrons, 0.2 ± 0.1 from a hydride's metal and 0.1 ± 0.2 from an O beside a vacancy. Beside a charged defect that was alone, with no free carriers, the shifts would be roughly 0.2 eV higher for each positive charge and lower for each negative one, which can be 100% of them, and that isn't added. The few drawn atoms leave the zero of the shifts with a hole unsure by about 0.04 eV, or 8% of a shift of 0.5 eV. In five defects' cells, a cutoff of 600 eV or four k-points moved r²SCAN's shifts by at most 0.01 eV, or 2% of their mean size. Between gases, such shifts were within about 5% of those of PySCF with all electrons, though each metal had only two or three gases. No larger cell was tried, and no second code has repeated a film.", "lab_check": "Against hydroxyls' measured O 1s shifts in eight crystalline hydroxides and oxyhydroxides, r²SCAN's were 14% (0.16 eV) off on average, mostly too small, which passes our bar of 25%. LAK's and HSE06's were 12% off. In amorphous InGaZnO₄, ZnGa₂O₄ and ZnAl₂O₄, seven separations of O 1s from a metal's line, less the same in that metal's own oxide, were 92% (0.23 eV) off in r²SCAN, which misses that bar, though the sources themselves scatter by 0.1 to 0.3 eV. The shifts of metal–metal bonds in GaSe and InSe had the right sign and were 33% too small, but are too few for a test. No shift at a vacancy or a hydride was checked.", "series": "XPS shifts: oxygen vacancies in amorphous In–Ga–Zn oxide (In:Ga:Zn = 3:1:1)", "cell": {"name": "cell 1, site 127", "atoms_with_no_defect": "In42 Ga14 Zn14 O98", "side_Å": 13.01, "film's_density_g/cm³": 6.27}, "charge": "+2", "metals_about_the_vacant_site_in_the_perfect_film": "InGa2", "atoms_within_4_Å_of_the_defect_or_described_below,_by_their_numbers_in_this_cell,_xyz_in_Å": "the vacant site: 0.00 0.00 0.00; O 139: 1.42 -1.18 0.66; Ga 46: 1.95 0.51 0.03; In 5: -0.53 -1.96 0.45; O 133: 0.88 1.90 -0.73; Ga 51: -0.59 1.37 -1.75; O 120: -2.13 1.06 -0.85; O 160: 0.15 -0.04 -2.62; Zn 60: -2.28 0.86 1.06; O 148: -2.32 -1.09 0.93; O 115: -0.86 1.84 1.96; O 81: -1.49 -2.21 -1.50; O 126: 2.14 1.51 1.59; O 90: 3.02 -0.03 -1.38; In 15: 0.56 3.14 1.09; In 16: -3.14 -0.79 -1.13; In 13: 0.44 1.14 3.39; Ga 47: 2.11 -1.88 2.31; O 157: 0.16 -2.72 2.54; O 163: 0.10 -3.93 0.18; O 94: 1.45 -0.69 3.62", "atoms": [{"line": "O 1s of atom 133", "is": "the most changed O within 4 Å", "neighbours_(and_how_many_O_each_metal_has)": "Ga at 1.87 Å (4 O), Ga at 1.91 Å (4 O), In at 2.22 Å (6 O), In at 2.46 Å (6 O)", "from_the_defect_Å": 2.22, "in_the_perfect_film": "Ga at 1.91 Å (5 O), Ga at 2.08 Å (5 O), In at 2.18 Å (6 O), In at 2.19 Å (6 O)", "moved_from_there_Å": 0.3, "initial-state_shift_in_r²SCAN_eV": 0.82, "of_which_the_change_from_the_perfect_film_eV": 0.62, "shift_with_the_hole_eV": {"r²SCAN": 0.94, "LAK": 0.97, "HSE06": 0.97}}, {"line": "In 3d of atom 5", "is": "the most changed metal within 4 Å", "neighbours": "O at 2.05, 2.08, 2.11, 2.19 and 2.33 Å; nearest metal In at 3.17 Å", "from_the_defect_Å": 2.08, "in_the_perfect_film": "O at 2.02, 2.07, 2.08, 2.21 and 2.24 Å; nearest metal In at 3.16 Å", "moved_from_there_Å": 0.13, "initial-state_shift_in_r²SCAN_eV": 0.44, "of_which_the_change_from_the_perfect_film_eV": 0.54, "shift_with_the_hole_eV": {"r²SCAN": 0.36, "LAK": 0.37, "HSE06": 0.4}}], "other_atoms_within_4_Å": {"columns": "the atom (and its neighbours), its distance from the defect in Å, its initial-state shift in r²SCAN, and the change in that from the perfect film, in eV", "rows": ["O 139 (InGa2, was In2Ga2) 1.95 0.90 0.34", "Ga 46 (4 O, was 5 O) 2.01 0.63 0.47", "Ga 51 (4 O, was 5 O) 2.30 -0.01 0.18", "O 120 (InGaZn) 2.53 -0.11 0.19", "O 160 (In2Ga) 2.62 -0.09 0.32", "Zn 60 (4 O) 2.66 -0.09 0.06", "O 148 (In2GaZn) 2.73 0.03 0.23", "O 115 (In2Zn2) 2.82 0.65 0.11", "O 81 (In4) 3.06 -0.03 0.23", "O 126 (In2GaZn) 3.06 0.24 -0.14", "O 90 (In3Ga) 3.32 0.59 0.24", "In 15 (6 O) 3.37 0.00 -0.03", "In 16 (6 O) 3.43 0.01 0.08", "In 13 (5 O) 3.61 0.36 -0.10", "Ga 47 (5 O, was 4 O) 3.65 0.48 0.01", "O 157 (In3Ga, was In3) 3.72 0.35 0.28", "O 163 (In4) 3.93 0.18 0.02", "O 94 (In2GaZn) 3.96 0.38 -0.43"]}, "initial-state_shifts_in_r²SCAN_of_the_cell's_97_O": {"mean_change_from_the_perfect_film_of_the_12_within_4_Å_eV": 0.17, "greatest_eV": {"here": 0.9, "at_the_same_sites_in_the_perfect_film": 0.86}, "number_over_+0.8_eV": {"here": 4, "at_the_same_sites_in_the_perfect_film": 3}}, "rough_addition_to_the_shifts_beside_the_defect_if_it_were_alone,_with_no_background_or_free_carriers,_as_a_point_charge_in_the_film's_calculated_static_permittivity_eV": 0.37, "mean_seconds_for_one_hole_on_16_vCPUs,_with_the_last_two_starting_from_r²SCAN's_orbitals": {"the start in PBEsol": 346, "r²SCAN": 516, "LAK": 648, "HSE06": 3091}, "run_times": ["r²SCAN ground state, with core levels and field gradients, in VASP, 2 runs (167 to 168 atoms): 529 to 706 s each on 16 vCPUs (AMD EPYC, Intel Xeon).", "single points with a core hole in r²SCAN, then LAK, then HSE06, in VASP, 2 runs (167 atoms): 4,004 to 5,203 s each on 16 vCPUs (AMD EPYC).", "LAK ground state, with core levels and field gradients, in VASP (167 atoms): 1,022 s on 16 vCPUs (AMD EPYC).", "HSE06 ground state, with core levels and field gradients, in VASP (167 atoms): 2,976 s on 16 vCPUs (Intel Xeon)."]}